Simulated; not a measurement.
{"formula": "C22H26O6S", "space_group": "Amm2", "property": "effective masses", "method": {"name": "r²SCAN+rVV10 without spin–orbit coupling or phonons, as the bare bands' conductivity masses, averaged over each edge's carriers at 300 K", "program": "The DFT code and BoltzTraP2 26.3.1"}, "notes": ["A carrier's mass is the harmonic mean over directions.", "The distance to the next band is the least at one k-point, among the states within 0.1 eV of the edge.", "A density-of-states mass gives the effective density of states at 300 K, and can lie under the conductivity mass where a band isn't parabolic.", "Values are capped at 50 mₑ. A heavier mass is only rough, and the interpolation's noise can make it far too light.", "Coordinates of k are in the reciprocal axes of the conventional cell.", "The remaining notes are on the crystal's structure and ground state.", "In a crystal of molecules, the gap in r²SCAN+rVV10 was typically 35 to 45% narrower than by G₀W₀ in our tests."], "caution": "The crystal's structure or ground state is in some doubt; see the notes after the results.", "structure": {"cell": {"a": 20.183, "b": 10.602, "c": 4.952}, "sites": [["C", "4c", 0.069, 0, -0.0256], ["C", "4c", 0.1764, 0, 0.3227], ["C", "4c", 0.2316, 0, 0.5], ["C", "4c", 0.2805, 0, 0.6408], ["C", "4c", 0.3413, 0, 0.8011], ["C", "8f", 0.0951, 0.1146, 0.0605], ["C", "8f", 0.1491, 0.1143, 0.2328], ["C", "8f", 0.3451, 0.1183, 0.9771], ["H", "4c", 0.4358, 0, 0.708], ["H", "8f", 0.0727, 0.2025, -0.0041], ["H", "8f", 0.1707, 0.2024, 0.3004], ["H", "8f", 0.3034, 0.1214, 0.1171], ["H", "8f", 0.3444, 0.2029, 0.8519], ["H", "8f", 0.3906, 0.1151, 0.0966], ["H", "8f", 0.4629, 0.1932, 0.6237], ["O", "4c", 0.3946, 0, 0.6071], ["O", "4d", 0, 0.1182, 0.6094], ["O", "4e", 0.5, 0.1738, 0.7394], ["S", "2a", 0, 0, 0.7547]], "relaxed_in": "r²SCAN+rVV10", "starting_structure": "a measured one from the Crystallography Open Database"}, "values": {"electron_mass_mₑ": 9.5, "electron_masses_by_direction_mₑ": {"along b": 4.9, "along c": 9.1, "along a": "over 50"}, "electron_density_of_states_mass_mₑ": 4.6, "effective_density_of_conduction_states_at_300_K_per_cm3": 2.5e+20, "conduction_bottom_at": "zone-boundary point k = (0, 1, 0)", "distance_to_the_next_conduction_band_eV": 0.62, "hole_mass_mₑ": 4.8, "hole_masses_by_direction_mₑ": {"along c": 1.6, "along a": "over 50", "along b": "over 50"}, "hole_density_of_states_mass_mₑ": 7.1, "effective_density_of_valence_states_at_300_K_per_cm3": 4.8e+20, "valence_top_at": "zone-boundary point k = (0.5, 0.5, 0.5)", "distance_to_the_next_valence_band_eV": 0.37}, "ground_state": {"method": "r²SCAN+rVV10", "program": "dft", "energy_above_hull_meV_per_atom": 238, "magnetic_order": "none"}, "notes_on_the_results": {"notes": ["Electrons, whose edge lies at the zone-boundary point k = (0, 1, 0): 4.93 mₑ along b, 9.13 along c and 220 along a, with a harmonic mean of 9.46. Their density-of-states mass, with all bands and valleys, is 4.59 mₑ. At the edge's own wavevector, the next band lies 0.78 eV higher. Among the states within 0.1 eV of the edge, that vertical distance falls to about 0.62 eV.", "Holes, whose edge lies at the zone-boundary point k = (0.5, 0.5, 0.5): 1.62 mₑ along c, 380 along a and 940 along b, with a harmonic mean of 4.84. Their density-of-states mass, with all bands and valleys, is 7.10 mₑ. At the edge's own wavevector, the next band lies 0.38 eV lower. Among the states within 0.1 eV of the edge, that vertical distance falls to about 0.37 eV.", "The remaining notes are on the crystal's structure and ground state.", "The crystal's relaxation moved far from the starting structure."], "on_the_method": {"known_error": "We have no test on crystals of molecules or on bands as narrow as its electrons' and holes', whose masses depend strongly on the functional, and whose real carriers often hop as small polarons."}}, "run_times": {"this_property": ["r²SCAN+rVV10 single point with band energies, 4 runs (55 atoms, 24 k-points): from 21 s (bands at 32 k-points) to 2.2 min (bands at 320 k-points) on 16 vCPUs (AMD EPYC), summing to 5.0 min.", "BoltzTraP2, band interpolation and Boltzmann transport (55 atoms, 3 bands, 104 irreducible k-points): 3 s on 4 vCPUs (AMD EPYC).", "Together these used 79 vCPU-minutes."]}}